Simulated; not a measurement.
{"formula": "Na2FeAlSi4O12", "space_group": "C2", "property": "magnetic ground state among collinear orders", "method": {"name": "r²SCAN+U (U = 2.5 eV on Fe)", "program": "dft", "known_error": "On oxides and halides with a U in our tests, it told rightly whether a magnet has a net moment or is an antiferromagnet in 158 of 184, missed measured ordered moments by 0.3 μB on average, and gave an order to 10 of 11 that really have none. Its competing phases and elements may have used any of our builds. Put on one zero, their energies agreed within 0.13 meV per atom in nine of ten, but about one magnetic run in fifty ended in another state."}, "notes": ["The moments are spins alone, and a site's is that within a sphere whose radius is about 0.4 of its atom's shortest bond.", "A label such as O1 counts that element's sites, in the structure's order.", "In our tests on oxides, the gap in r²SCAN with a U missed measured ones by 0.5 eV on average, and was about as often too wide as too narrow."], "caution": "Some of these results are doubtful; see the notes after them.", "values": {"magnetic_order": "antiferromagnetic", "kind_of_order_is_decided_in_this_method": true, "net_moment_μB_per_formula_unit": 0.0, "site_moments_μB": {"Fe": [3.99, -3.99], "O1": [0.05, -0.05], "O2": [0.07, -0.07], "O4": [0.1, -0.1]}, "list_of_orders": [{"order": "the ground state's order (spins opposed in all of the Fe–Fe pairs at 5.27 Å and all at 6.45 Å)", "energy_meV_per_magnetic_atom": -3.7}, {"order": "spins opposed in none of the Fe–Fe pairs at 5.27 Å and all at 6.45 Å", "energy_meV_per_magnetic_atom": -3.7}, {"order": "spins opposed in all of the Fe–Fe pairs at 5.27 Å and half at 6.45 Å", "energy_meV_per_magnetic_atom": -1.9}, {"order": "spins opposed in none of the Fe–Fe pairs at 5.27 Å and half at 6.45 Å", "energy_meV_per_magnetic_atom": -1.8}, {"order": "parallel spins", "energy_meV_per_magnetic_atom": 0}]}, "structure": {"cell": {"a": 9.547, "b": 8.676, "c": 5.275, "beta": 107.69}, "sites": [["Na", "2a", 0, 0, 0], ["Na", "2b", 0, 0.5987, 0.5], ["Fe", "2a", 0, 0.3961, 0], ["Al", "2b", 0, 0.2011, 0.5], ["Si", "4c", 0.2077, 0.891, 0.5142], ["Si", "4c", 0.211, 0.7084, 0.0212], ["O", "4c", 0.11, 0.2179, 0.8687], ["O", "4c", 0.1133, 0.3734, 0.3969], ["O", "4c", 0.136, 0.0584, 0.4504], ["O", "4c", 0.1442, 0.5392, 0.952], ["O", "4c", 0.1436, 0.7904, 0.2378], ["O", "4c", 0.1507, 0.8061, 0.7422]], "relaxed_in": "r²SCAN+U (U = 2.5 eV on Fe)", "starting_structure": "a calculated one from the Materials Project"}, "ground_state": {"method": "r²SCAN+U", "program": "dft", "energy_above_hull_meV_per_atom": 1}, "notes_on_the_results": {"notes": ["By their coarse meshes of k-points, the list's energies can be several meV off.", "Spins are opposed in all of the Fe–Fe pairs at 5.27 Å and in all at 6.45 Å.", "This is the lowest state found from seven collinear starts. The list's distances and energies, per Fe, are from rougher runs with fewer k-points, on the structure relaxed from parallel spins. With the full k-points, and relaxed only where that promised a gain, this state lies 3.7 meV per Fe below parallel spins. Relaxing this order promised next to no gain, so its structure is the one to which the parallel start relaxed. The list leaves out further states, from −0.1 up."]}}